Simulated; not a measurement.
{"property": "capture of carriers at a defect's level", "host": "bixbyite In₂O₃", "formula": "In2O3", "space_group": "Ia-3", "defect": "Se on a site of O", "symbol": "Se_O", "level": "(+1/0)", "series": ["Capture at the levels of Se_O in bixbyite In₂O₃", "Capture at the (+1/0) level of Se_O in bixbyite In₂O₃, alone and with a neighbouring defect", "Capture at the (+1/0) level of defects on a site of O in bixbyite In₂O₃", "Capture at the (+1/0) level of Se on an anion's site, in several hosts"], "method": "Every value is calculated by DFT, and not measured, in our plane-wave PAW DFT code. Each is under its method's name: the screened hybrid HSE06; DD-r²SCAN, which is r²SCAN with a share of 1/ε∞ = 0.232 of unscreened exact exchange; the middle-range hybrid HISS; or plain r²SCAN, whose gap is too narrow. The cell has 160 sites, on r²SCAN's lattice, with one mean-value k-point and smooth cutoffs centred on 510 eV (HSE06 and HISS) and 540 eV (DD-r²SCAN and r²SCAN). Each charge's start came from a search of many sites, shapes and spins in r²SCAN and HSE06. HSE06 relaxed those starts. To find two states that a downhill path joins, one charge's structure is then given the other charge and relaxed. Each method relaxed both states at those spins, and followed each along the line through the minima, with closed shells kept unpolarised. Lower electronic states were searched for at both minima's structures, and not at the other points. The points take a looser SCF tolerance than the default, which moved a test's energy by under 0.2 meV. Where the carrier leaves its orbital on the defect, the difference of the two curves is extended as a straight line. Levels have Kumagai and Oba's correction (Phys. Rev. B 89, 195205), and count from that method's own band edges. The ions beyond the cell are added, as a second vibration that a point charge displaces, to the relaxation energies, Huang–Rhys factors, light, barriers and cross-sections. Cross-sections follow Alkauskas, Yan and Van de Walle (Phys. Rev. B 90, 075202), on each method's anharmonic curves. All take HSE06's electron–phonon coupling with the bands within 26 meV of the edge, uncorrected for the cell's charge, and a point charge's Sommerfeld factor at HSE06's harmonic mean mass. That analysis is by our own code. There is no spin–orbit coupling, dispersion term, vibrational entropy or narrowing of the gap by vibrations.", "lab_check": {"result": "This kind missed most of the marks that were set before it was compared with measurements. Only its levels passed. The figures are HSE06's, mostly for Si, Ge and GaN, and no gate oxide or silicon nitride was checked.", "levels": "Passed in HSE06 and DD-r²SCAN, and missed in the other two. 55 of 57 were found, and missed by 0.13 eV on average (10% of the gap), and by up to 0.67. DD-r²SCAN's missed by 0.13, HISS's by 0.18 and r²SCAN's by 0.28. Differences within a host missed by 0.14 eV, which is 90% of their mean size, though those over 0.2 eV had the right sign in 93% of pairs. The only three in oxides (Ga₂O₃ and ZnO) were all about 0.4 eV too shallow (34 to 71% of their depth). HSE06's gaps of GaN and AlN are 8% too narrow, and the other hybrids' 5 to 16% too wide. Oxides' gaps may be further off.", "relaxation_energies": "Missed. 20 were too large by 0.17 eV on average (53% of the measured mean), as an offset and not a factor, and the other hybrids' were larger still. In GaN about 0.07 eV of that comes from how the measured ones are defined. Changes within a host were good to 28%, and those over 0.1 eV had the right sign in 96% of pairs. Ten phonon energies were 37% too low, largely as they leave out the ions beyond the cell.", "light": "Missed. All 16 energies were too low, by 0.45 eV on average (17%; DD-r²SCAN's missed by 12% and HISS's by 11%) and by up to 1.3 in ZnO, though changes over 0.2 eV within a host all had the right sign. Ten widths in GaN were within 11% on average, but their order was unreliable.", "cross_sections": "Missed badly. 30 of 44 got a value. The 16 that release under three times their relaxation energy were off by a median factor of 10, and by up to 10⁵. The other 14 were off by a median factor of about 6,000, and by up to 10¹⁰ or more, nearly all too low, as were all 7 at attractive centres.", "barriers": "Missed. The cross-sections' own had a value for only 11, which missed by 0.02 eV on average, or as much as their size. Of the 16 classical barriers on the curves, 8 were under 0.1 eV, and the rest were 0.12 to 2.3 eV. So a high barrier or a small cross-section here doesn't show that the real capture is slow."}, "known_error": "A random sample, of 69 levels of 25 defects, was repeated in HSE06 in a cell about twice as large, at one k-point. In gaps over 2 eV the levels moved by 0.3% of the gap on average, the relaxation energies by 1.5% of their mean and the barriers by 5% of theirs. In narrower gaps those were 1.3%, 7% and 27%, the last mostly in a few cases. Cross-sections typically moved under twofold, but at worst by over 10⁵ (in Ge). By the later, fuller set of those repeats, about one in nine distances between the minima, and one in seven Huang–Rhys factors, moved by 10% or more. Searching 26 crossings in all coordinates changed their barriers by about 20% of their mean, and lowered 5 by over 0.1 eV. In a small cell, VASP's HSE06 repeated 172 sums of the two relaxation energies to 0.3% of their mean in the wider gaps, and to 0.5% in the narrower. In one more it ended in another electronic state, and was 55% higher. A barrier that rests on an extended curve is rough. Searching 47 defects again, with three times the random moves, found a state that was over 0.1 eV lower at 5 of their 154 stable charges (3%), all in oxides.", "definitions": "Q is the mass-weighted distance along the straight line from the higher charge's minimum (x = 0) to the lower's (x = 1). A charge's relaxation energy is its energy at the other's structure above its own minimum. Its phonon energy is from the cell's curvature along Q about that minimum, and its Huang–Rhys factor counts the phonons in its relaxation. A barrier on the curves is the least classical energy at which the two states meet, with the carrier at its band's edge. Tunnelling or a crossing off the line can make a real activation energy far lower, and a repulsive centre's field adds to it. Marcus's is (released − λ)²/4λ, for the mean relaxation energy λ, where the two are within twofold. A capture is inverted if it releases more than the final charge's relaxation energy. Light's energies are vertical ones, between the level and that band's edge. They're given where they lie in the gap and both charges keep the carrier on the defect, and don't show that it glows. A width is at half height, for a Gaussian. It takes one vibration along the line for all those in the cell, and so is narrower than they would give wherever soft and stiff ones both take part. A cross-section is for direct capture by many phonons alone, into one final structure, and is the coefficient over √(3kT/m), with the density-of-states mass. It leaves out capture through excited or hydrogen-like states, other vibrations, Auger capture and light, so a real one can be far larger. The carrier is taken to be in its band, though many oxides trap holes by themselves. A host's atom between the sites, with an empty site beside it, has sometimes just swung aside by about 1 Å, with its bonds whole. A small v is a vacancy.", "notes_with_values_in_HSE06_unless_they_name_another_method": ["In this host HSE06 traps a hole with no defect, about 0.12 eV from its band's edge. So a defect binds one only by as much as its level is deeper than that."], "band_gap_eV": {"HSE06": 2.6, "DD-r²SCAN": 3.52, "HISS": 3.55, "r²SCAN": 1.67}, "level_above_valence_band_eV": {"HSE06": 1.37, "DD-r²SCAN": 1.8, "HISS": 1.74, "r²SCAN": 0.78}, "distance_between_the_minima_u½Å": {"HSE06": 4.49, "DD-r²SCAN": 4.64, "HISS": 4.96, "r²SCAN": 3.72}, "longest_move_of_an_atom_Å": {"HSE06": 0.34, "DD-r²SCAN": 0.35, "HISS": 0.39, "r²SCAN": 0.26}, "part_of_each_relaxation_energy_from_ions_beyond_the_cell_eV": 0.22, "states": [{"charge": 1, "net_spin_μB": 1, "structure_in_HSE06": "One Se lies 0.63 Å from a 4-fold site of O, with 3 O at 2.36 to 3.05 Å and 4 In at 2.42 to 2.90 Å.", "relaxation_energy_eV": {"HSE06": 0.89, "DD-r²SCAN": 0.96, "HISS": 1.04, "r²SCAN": 0.69}, "phonon_energy_meV": {"HSE06": 19, "DD-r²SCAN": 19, "HISS": 19, "r²SCAN": 19}, "Huang_Rhys_factor": {"HSE06": 39.0, "DD-r²SCAN": 42.0, "HISS": 46.0, "r²SCAN": 28.0}}, {"charge": 0, "net_spin_μB": 0, "structure_in_HSE06": "One Se lies on a 4-fold site of O, with 4 In at 2.41 to 2.56 Å and 4 O at 2.83 to 3.06 Å.", "relaxation_energy_eV": {"HSE06": 1.27, "DD-r²SCAN": 1.36, "HISS": 1.49, "r²SCAN": 1.02}, "phonon_energy_meV": {"HSE06": 22, "DD-r²SCAN": 22, "HISS": 22, "r²SCAN": 23}, "Huang_Rhys_factor": {"HSE06": 51.0, "DD-r²SCAN": 54.0, "HISS": 60.0, "r²SCAN": 38.0}}], "electron_capture": {"reaction": "Se_O(+1) + e⁻ → Se_O(0)", "centre": "attractive", "energy_released_eV": {"HSE06": 1.23, "DD-r²SCAN": 1.72, "HISS": 1.81, "r²SCAN": 0.89}, "barrier_on_the_curves_eV": {"HSE06": 0.0, "DD-r²SCAN": 0.02, "HISS": 0.02, "r²SCAN": 0.0}, "Marcus's_barrier_eV": {"HSE06": 0.01, "DD-r²SCAN": 0.07, "HISS": 0.06, "r²SCAN": 0.0}, "emitted_light_eV": {"DD-r²SCAN": 0.36, "HISS": 0.32}, "absorbed_light_that_frees_the_carrier_eV": {"HSE06": 2.13, "DD-r²SCAN": 2.68, "HISS": 2.85, "r²SCAN": 1.58}, "doubts_on_the_cross_section": "An attractive centre often captures much faster through its hydrogen-like states.", "direct_multiphonon_cross_section_at_300_K_cm²": {"HSE06": 4.2e-15, "DD-r²SCAN": 2.6e-15, "HISS": 3.3e-15, "r²SCAN": 2.5e-15}, "its_range_among_the_hybrids_in_decades": 0.2, "in_HSE06": {"coupling_eV_per_u½Å": 0.0051, "coupling_taken_at": "Se_O(0)", "Sommerfeld_factor_at_300_K": 7.3, "coefficient_at_300_K_cm³_per_s": 1.1e-07, "cross_section_cm²": {"150 K": 1.1e-14, "450 K": 2.4e-15}, "its_activation_energy_near_300_K_eV": -0.04}}, "hole_capture": {"reaction": "Se_O(0) + h⁺ → Se_O(+1)", "centre": "neutral", "energy_released_eV": {"HSE06": 1.37, "DD-r²SCAN": 1.8, "HISS": 1.74, "r²SCAN": 0.78}, "barrier_rests_on_an_extended_curve_in": "HSE06, DD-r²SCAN, HISS and r²SCAN", "barrier_on_the_curves_eV": {"r²SCAN": 0.0}, "Marcus's_barrier_eV": {"HSE06": 0.02, "DD-r²SCAN": 0.09, "HISS": 0.04, "r²SCAN": 0.0}, "emitted_light_eV": {"HSE06": 0.48, "DD-r²SCAN": 0.84, "HISS": 0.7, "r²SCAN": 0.09}, "its_width_at_0_K_eV": {"HSE06": 0.35, "DD-r²SCAN": 0.36, "HISS": 0.36}, "absorbed_light_that_frees_the_carrier_eV": {"DD-r²SCAN": 3.16, "HISS": 3.23}, "doubts_on_the_cross_section": "With the coupling at Se_O(0) instead, HSE06 gives 8.9e-18 cm².", "direct_multiphonon_cross_section_at_300_K_cm²": {"HSE06": 1.4e-16, "DD-r²SCAN": 1.2e-18, "HISS": 1.4e-17, "r²SCAN": 1.5e-15}, "its_range_among_the_hybrids_in_decades": 2.1, "in_HSE06": {"coupling_eV_per_u½Å": 0.0037, "coupling_taken_at": "Se_O(+1)", "Sommerfeld_factor_at_300_K": 1.0, "coefficient_at_300_K_cm³_per_s": 7.5e-10, "cross_section_cm²": {"150 K": 1e-16, "450 K": 2e-16}, "its_activation_energy_near_300_K_eV": 0.02}}, "agreement_between_methods": {"the_level_lies": {"in the gap's upper half": "HSE06 and DD-r²SCAN", "in the gap's lower half": "HISS and r²SCAN"}, "the_lower_barrier_on_the_curves_is": {"the electron's": "HSE06, DD-r²SCAN and HISS", "neither, within 0.05 eV or both too high": "r²SCAN"}, "the_electron's_capture_is": {"not inverted": "HSE06 and r²SCAN", "inverted": "DD-r²SCAN and HISS"}, "the_hole's_capture_is": {"inverted": "HSE06, DD-r²SCAN, HISS and r²SCAN"}, "range_of_λ_among_the_hybrids_as_percent_of_its_mean": 16}, "atoms_in_HSE06": {"orbital_that_takes_the_carrier": "By Löwdin's projections at x = 0.5 and one k-point, which can make like atoms differ, it has 38% on Se1 (mostly p), 28% on O1 (mostly p) and 6% on O2 (mostly p), and 2% on the half of the atoms that is furthest from the defect.", "bonds_and_near_distances_that_change_most_Å_from_+1_to_0": ["Se1–O1 2.36 → 2.83", "In4–Se1 2.897 → 2.563", "O1–In1 2.495 → 2.288", "O1–In5 2.269 → 2.127", "In1–O3 2.153 → 2.260", "In4–O3 2.237 → 2.340", "In6–O2 2.222 → 2.146"], "columns": "atom | place at x = 0, in Å from the defect's middle | move to x = 1, in Å | moments at x = 0 and 1, in μB | Bader charges likewise", "nearest_atoms": ["Se1 | 0.00 0.00 0.00 | -0.08 -0.20 -0.26 | 0.37 0.00 | -0.57 -0.82", "O1 | -0.15 1.60 1.73 | -0.10 0.08 0.11 | 0.34 0.00 | -1.15 -1.31", "In1 | -2.22 0.68 0.69 | 0.18 0.07 0.09 | 0.01 0.00 | 1.83 1.84", "In2 | 1.35 0.66 -2.07 | 0.01 -0.02 -0.03 | 0.01 0.00 | 1.88 1.87", "In3 | 1.39 -2.12 0.39 | -0.02 -0.01 -0.02 | 0.01 0.00 | 1.89 1.86", "In4 | -1.41 -1.61 -1.95 | 0.03 -0.01 0.00 | 0.04 0.00 | 1.90 1.85", "O2 | -0.20 -3.04 -0.93 | -0.01 -0.14 -0.04 | 0.05 0.00 | -1.30 -1.32", "O3 | -3.03 -0.84 -0.61 | -0.03 0.06 0.06 | 0.01 0.00 | -1.31 -1.32", "O4 | 0.21 -0.80 -3.20 | 0.04 0.00 -0.11 | 0.03 0.00 | -1.30 -1.31", "In5 | -1.37 2.84 3.19 | 0.02 0.03 0.03 | 0.01 0.00 | 1.97 1.97", "In6 | 1.17 -4.46 -1.96 | 0.00 -0.03 0.00 | 0.00 0.00 | 1.98 1.98"]}, "curves_in_HSE06": {"columns": "x | Q in u½Å | the cell's energy in eV above its own minimum, of Se_O(+1) | of Se_O(0). Brackets mark a point that the curve leaves out, as one charge's electrons are changing their state there or before it, and a dash one that wasn't obtained.", "points": ["-2.02 | -9.06 | 5.285 | –", "-1.14 | -5.12 | 1.046 | –", "-0.78 | -3.52 | 0.628 | (2.679)", "-0.43 | -1.92 | 0.171 | (2.059)", "0.00 | 0.00 | 0.000 | 1.044", "0.25 | 1.12 | 0.050 | 0.598", "0.50 | 2.24 | 0.186 | 0.272", "0.75 | 3.37 | 0.397 | 0.070", "1.00 | 4.49 | 0.672 | 0.000", "1.36 | 6.09 | (1.165) | 0.159", "1.68 | 7.56 | – | 0.629", "1.99 | 8.94 | – | 1.435", "2.29 | 10.28 | – | 2.642"]}, "host_crystal": {"primitive_cell_Å": ["5.0785 5.0785 5.0785", "5.0785 -5.0785 -5.0785", "-5.0785 5.0785 -5.0785"], "supercell_matrix": [[-1, 1, 0], [-1, -1, -2], [-1, -2, -1]], "nearest_image_Å": 14.4, "means_over_directions_in_r²SCAN": {"optical_permittivity": 4.31, "static_permittivity": 10.5, "mean_longitudinal_optical_phonon_meV": 70}, "masses_of_one_band_and_valley_in_HSE06": {"electron": {"density_of_states": 0.22, "harmonic_mean": 0.22}, "hole": {"density_of_states": 5.0, "harmonic_mean": 4.4}}}, "notes_on_the_results": {"notes_with_values_in_HSE06_unless_they_name_another_method": ["Se_O(+1) is never the lowest charge (a negative U), by at least 0.32 eV: +2 and 0 are equal at 1.68 eV from the valence band's edge."]}, "run_times": ["HSE06 relaxation and search for lower electronic states in our DFT code, 3 runs (160 atoms): 26 to 34 s each on one H100.", "HSE06 in our DFT code: both charges' relaxations, the points of both curves, and the searches for lower electronic states (160 atoms): 240 s on one H100.", "HSE06 relaxation of the perfect supercell, and band edges in the primitive cell, in our DFT code (160 atoms): 18 s on one H200.", "HSE06 electron–phonon couplings with the band edges in our DFT code (160 atoms): 230 s on one H100.", "DD-r²SCAN in our DFT code: both charges' relaxations, the points of both curves, and the searches for lower electronic states (160 atoms): 254 s on one H100.", "DD-r²SCAN relaxation of the perfect supercell, and band edges in the primitive cell, in our DFT code (160 atoms): 17 s on one H100.", "HISS in our DFT code: both charges' relaxations, the points of both curves, and the searches for lower electronic states (160 atoms): 282 s on one H100.", "HISS relaxation of the perfect supercell, and band edges in the primitive cell, in our DFT code (160 atoms): 38 s on one H200.", "r²SCAN in our DFT code: both charges' relaxations, the points of both curves, and the searches for lower electronic states (160 atoms): 1,109 s on 32 vCPUs (AMD EPYC 9755).", "r²SCAN relaxation of the perfect supercell, and band edges in the primitive cell, in our DFT code (160 atoms): 28 s on 32 vCPUs (AMD EPYC)."]}